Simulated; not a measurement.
{"fragment": "CH3CHCHC", "formula": "C4H5", "face": "C54-TiSi₂(111)", "about": "Part of a network of reactions for the thermal atomic layer deposition of TiSi2 on itself. The slab was cut from the crystal at rev-vdW-DF2's lattice (a = 4.805, b = 8.267, c = 8.541 Å), and is 6.9 Å thick, with its lowest 42% of atoms held and Si outermost. In rev-vdW-DF2 it had the lowest surface energy of 26 endings of 9 low-index faces that aren't polar, each in its smallest cell, at chemical potentials midway between those of the film's equilibria with its two neighbouring solids. In rev-vdW-DF2's tests of this slab with Cl, CO and an adatom, a finer k-mesh than the energies' moved an energy of adsorption by up to 0.01 eV (1.1%), a wider cell (where the site was the same) by 0.006 eV (0.5%), and more held layers by 0.04 eV (3.5%), where the percentages are of those energies' mean size. The film is taken to be this form of the crystal, though it may grow in another, or be amorphous.", "method": "Plane-wave PAW DFT. rev-vdW-DF2 made the structures and vibrations, from starts that learned potentials proposed, and r²SCAN+rVV10, optB88-vdW and RPBE are single points on those structures. optB88-vdW is close kin to rev-vdW-DF2, so their agreement shows little, and RPBE has no dispersion, so it binds large fragments too weakly. A star marks what is adsorbed. Each fragment is alone in its cell on a clean face, where a film that grows is crowded and rough. Energies are electronic, with no zero-point energy unless they say so. The slab is Ti24Si48, with its lowest 30 atoms held, in a cell of 1.36 nm² by 25 Å, with a dipole correction. Its k-mesh is 2×2 shifted for structures and 3×3 for energies, which are extrapolated from a Gaussian smearing of 0.2 eV. Each energy had a search for lower electronic states. rev-vdW-DF2's also tested for a magnet, and the other methods have spin only where it found one. Free molecules and solids were relaxed in rev-vdW-DF2 too, in cells and meshes of their own, and each method has one cutoff for them and the slab. Atoms count as bonded within 1.22 times the sum of their covalent radii plus 0.1 Å, and hollows of different stacking aren't told apart. Wavenumbers are with the slab held still, so by the reduced mass the stretch of a bond to one of its atoms is too low, by up to about half where that atom is much the lighter.", "search": "The learned potential PET-MAD relaxed 112 starts, which were made by docking it at random sites. It then tried 64 changes to the lowest. Another learned potential relaxed 144 more starts. DFT relaxed 5 of the proposed structures.", "known_errors": ["Against 9 binding energies of H, O and small molecules on Ru, Rh and Ir, derived from measurements, the mean absolute error was 0.33 eV (29% of the mean size) in rev-vdW-DF2, 0.49 (43%) in r²SCAN+rVV10, 0.33 (29%) in optB88-vdW and 0.29 (25%) in RPBE. In rev-vdW-DF2, all of them were too strong. RPBE's error is mostly that of NH₃ and two alkanes, which it binds too weakly or not at all. In rev-vdW-DF2, 7 differences between them of over 0.2 eV (0.61 on average) were 25% off, and 100% had the right sign. So rev-vdW-DF2 missed our pass mark (0.2 eV and 25%, with differences under 50% off and 85% right in sign). Trends between faces are barely tested. No measured case had a halogen, a precursor or a large ligand, or was on Mo or a compound.", "A random 75 early fragments were searched again, about three times as hard and from another seed. In rev-vdW-DF2 that found a state over 0.1 eV lower (3% of a mean formation energy) in 6 of them, by at most 0.8 eV. The larger ones among them had had about 50 to 65 starts on PET-MAD, where later ones have 112."], "first_starts_that_became_something_else_on_PET-MAD": {"cyclo[CCH(CH3)CH]*": 2}, "formation_energy_eV": {"reaction": "4 CH4(g) → CH3CHCHC* + 5.5 H2(g)", "rev-vdW-DF2": 3.83, "r²SCAN+rVV10": 4.38, "optB88-vdW": 3.81, "RPBE": 5.22, "range": "1.41 eV, 33% of their mean size (0.57 eV without RPBE)", "signs": "agree"}, "in_rev-vdW-DF2": {"bonded": "C to 2 Si and 1 Ti; C to 1 Ti (×2)", "bonds_to_the_slab_Å": {"C1–Si(s)": [1.84, 1.86], "C1–Ti(s)": [2.23], "C2–Ti(s)": [2.35], "C4–Ti(s)": [2.67]}, "own_bonds_Å": {"C1–C2": 1.42, "C2–H3": 1.1, "C2–C4": 1.42, "C4–H5": 1.1, "C4–C6": 1.5, "C6–H7": 1.1, "C6–H8": 1.1, "C6–H9": 1.1}, "bader_charge_e": -1.78, "bader_charges_e": {"C1": -1.65, "C2": -0.1, "H3": 0.04, "C4": -0.15, "H5": 0.03, "C6": 0.02, "H7": 0.0, "H8": 0.02, "H9": 0.01}, "work_function_eV": {"clean": 4.68, "with_it": 4.36}, "d_band_centre_of_the_bonded_atoms_when_clean_eV": 1.13, "largest_move_of_a_slab_atom_Å": 0.32, "wavenumbers_cm-1": "90 105 152 237 272 300 423 499 551 686 810 849 913 995 1084 1182 1211 1283 1359 1414 1422 1447 2917 2971 2997 3002 3015", "poses_and_their_eV_above_it_on_the_structures_mesh": [["C to 2 Si and 1 Ti; C to 1 Ti (×2)", 0.0], ["C to 2 Si and 1 Ti; C to 1 Ti; C to 1 Si", 0.01], ["C to 2 Si and 2 Ti; C to 1 Ti; C to 1 Si and 1 Ti; H to 1 Ti", 0.18]], "structure_Å": "C1 0.00 0.00 0.76; C2 -0.09 -1.22 1.47; H3 -1.04 -1.51 1.93; C4 1.01 -2.10 1.59; H5 2.01 -1.64 1.57; C6 0.90 -3.36 2.40; H7 -0.08 -3.85 2.25; H8 1.01 -3.14 3.47; H9 1.67 -4.10 2.14; Ti(s) 0.11 -1.53 -0.86; Si(s) -1.15 0.78 -0.47; Si(s) 1.55 0.71 0.08"}, "run_times": ["a search for a fragment's poses with the learned potential PET-MAD (81 atoms): 655 s on 16 vCPUs (AMD EPYC).", "relaxations with a learned potential, and not DFT (81 atoms): 26 s on one shared H100.", "rev-vdW-DF2 relaxation of a slab, 6 runs (72 to 81 atoms): 25 to 147 s each on 16 vCPUs (AMD EPYC).", "rev-vdW-DF2 single point on a slab, with a search for lower electronic states, 4 runs (72 to 81 atoms): 14 to 291 s each on 16 vCPUs (AMD EPYC).", "r²SCAN+rVV10 single point on a slab, with a search for lower electronic states, 2 runs (72 to 81 atoms): 85 to 106 s each on 16 vCPUs (AMD EPYC).", "optB88-vdW single point on a slab, with a search for lower electronic states, 2 runs (72 to 81 atoms): 27 to 43 s each on 16 vCPUs (AMD EPYC).", "RPBE single point on a slab, with a search for lower electronic states, 2 runs (72 to 81 atoms): 19 to 50 s each on 16 vCPUs (AMD EPYC).", "rev-vdW-DF2 force constants of an adsorbate by finite differences in the DFT code, 2 runs (81 atoms): 313 to 395 s each on 16 vCPUs (AMD EPYC)."]}